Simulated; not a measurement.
{"formula": "GaF3", "space_group": "Cmcm", "property": "Seebeck coefficient against doping and temperature", "of": {"carriers": "electrons"}, "method": {"name": "Boltzmann equation at a constant relaxation time, on r²SCAN's bands with spin–orbit coupling", "program": "The DFT code and BoltzTraP2 26.3.1", "known_error": "In our only tests with gaps over 1 eV in r²SCAN, on three oxides and TiCoSb, whose gaps reach 2.2 eV, it fell short of all 14 measured coefficients, typically by a third."}, "notes": ["BoltzTraP2 interpolated the bands from 61 k-points that symmetry leaves distinct, and misses further points near the edges by about 1 meV.", "Each mass is that of one parabolic band with as many electrons and the same conductivity or Seebeck coefficient.", "The values without an axis are for grains of all orientations side by side.", "While one sign of carrier conducts, the coefficient depends on how the relaxation time changes with energy, and not on its length. The second set of values has scattering in proportion to the density of states, which in doped crystals missed measurements by more, nearly always falling short, and sometimes had the wrong sign.", "The highest power factor is sought among the dopings of 10¹⁷ to 10²¹ per cm³ that give the coefficient the carriers' own sign, and leave the Fermi level within 0.5 eV of the gap.", "Doping only moves the Fermi level in the static crystal's bands, which is crude at 10²¹ per cm³. Phonon drag and polarons are left out, and whether the crystal can be so doped or so heated isn't calculated.", "The remaining notes are on the crystal's structure and ground state.", "The gap of a halide in r²SCAN is typically 25 to 35% too narrow, by our tests."], "caution": "Some of these results are doubtful; see the notes after them.", "values": {"net_doping_per_cm3": [1e+18, 1e+19, 1e+20, 1e+21], "seebeck_coefficient_microvolt_per_K": {"300 K": [-408, -217, -70, null], "600 K": [-498, -302, -127, null], "900 K": [-551, -354, -169, null]}, "seebeck_coefficient_with_scattering_by_density_of_states_microvolt_per_K": {"300 K": [-360, -175, -47, null], "600 K": [-451, -257, -92, null], "900 K": [-503, -307, -129, null]}, "seebeck_coefficient_by_axis_microvolt_per_K": {"a": {"300 K": [-408, -217, -70, null], "600 K": [-498, -302, -127, null], "900 K": [-551, -354, -169, null]}, "b": {"300 K": [-408, -217, -71, null], "600 K": [-498, -303, -128, null], "900 K": [-551, -354, -169, null]}, "c": {"300 K": [-409, -217, -69, null], "600 K": [-497, -302, -126, null], "900 K": [-551, -354, -170, null]}}, "conductivity_over_relaxation_time_1e18_per_ohm_m_s": {"300 K": [0.054, 0.54, 5.3, null], "600 K": [0.053, 0.53, 5.2, null], "900 K": [0.052, 0.52, 5.1, null]}, "conductivity_over_relaxation_time_by_axis_1e18_per_ohm_m_s": {"a": {"300 K": [0.055, 0.55, 5.4, null], "600 K": [0.055, 0.54, 5.3, null], "900 K": [0.054, 0.54, 5.3, null]}, "b": {"300 K": [0.052, 0.52, 5.1, null], "600 K": [0.052, 0.52, 5.1, null], "900 K": [0.051, 0.51, 5.0, null]}, "c": {"300 K": [0.054, 0.54, 5.3, null], "600 K": [0.053, 0.53, 5.2, null], "900 K": [0.052, 0.52, 5.1, null]}}, "fermi_level_above_the_conduction_band_bottom_eV": {"300 K": [-0.06, 0.01, 0.15, null], "600 K": [-0.17, -0.04, 0.13, null], "900 K": [-0.3, -0.12, 0.11, null]}, "conductivity_mass_in_electron_masses": {"300 K": [0.52, 0.52, 0.54, null], "600 K": [0.53, 0.53, 0.54, null], "900 K": [0.54, 0.54, 0.55, null]}, "seebeck_mass_in_electron_masses": {"300 K": [0.52, 0.52, 0.52, null], "600 K": [0.52, 0.52, 0.52, null], "900 K": [0.52, 0.52, 0.53, null]}, "highest_power_factor_over_relaxation_time_1e10_W_per_m_K2_s": {"300 K": 3.0, "600 K": 8.4, "900 K": 15}, "doping_at_that_power_factor_per_cm3": {"300 K": 3e+19, "600 K": 9e+19, "900 K": 2e+20}, "seebeck_coefficient_at_that_power_factor_microvolt_per_K": {"300 K": -131, "600 K": -132, "900 K": -133}, "gap_of_these_bands_eV": 6.21}, "structure": {"cell": {"a": 7.204, "b": 12.325, "c": 7.284}, "sites": [["Ga", "4a", 0, 0, 0], ["Ga", "8d", 0.25, 0.25, 0], ["F", "4c", 0, 0.0413, 0.25], ["F", "8f", 0, 0.2841, 0.0512], ["F", "8g", 0.2098, 0.7163, 0.25], ["F", "16h", 0.1862, 0.104, 0.5468]], "relaxed_in": "r²SCAN", "starting_structure": "a calculated one from the Materials Cloud three-dimensional crystals database, as copied in the data set Massive Atomic Diversity"}, "ground_state": {"method": "r²SCAN", "program": "dft", "energy_above_hull_meV_per_atom": 10, "magnetic_order": "none"}, "notes_on_the_results": {"notes": ["The bands have a gap of 6.21 eV, against a gap of 6.21 eV without spin–orbit coupling.", "Within 0.3 eV of their bottom, the conduction bands have minima at Γ (one valley).", "A null Seebeck coefficient at one doping is where the Fermi level would lie over 0.5 eV beyond the gap, which wasn't calculated.", "The remaining notes are on the crystal's structure and ground state.", "The crystal lies 10 meV per atom above another structure of this formula, a measured one (COD 8100893) in space group R-3c."]}, "run_times": {"this_property": ["r²SCAN+SOC single point with band energies, 3 runs (24 atoms, 36 k-points): from 19 s (bands at 5 k-points) to 35 s (bands at 50 k-points) on 16 vCPUs (AMD EPYC), summing to 78 s.", "BoltzTraP2, band interpolation and Boltzmann transport (24 atoms, 30 bands, 61 irreducible k-points): 7 s on 4 vCPUs (AMD EPYC).", "BoltzTraP2, band interpolation and search for valleys (24 atoms, 30 bands, 61 irreducible k-points): 2 s on 4 vCPUs (AMD EPYC).", "Together these used 21 vCPU-minutes."]}}